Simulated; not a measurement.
{"formula": "YZrGa6", "space_group": "P4/mmm", "property": "plasma frequency and Fermi velocity", "method": {"name": "r²SCAN", "program": "The DFT code and BoltzTraP2 26.3.1", "known_error": "In our tests on 28 metals, its plasma frequencies missed the measured ones by 13% in the median and were mostly too high, most of all in the magnets Fe and FeSn, at 1.7 and 2.6 times the measured."}, "notes": ["BoltzTraP2 interpolated the bands from 2208 irreducible k-points. The sums over the Fermi surface are at 300 K, without spin–orbit coupling. The plasma frequency is Drude's, unscreened. All electrons are taken to have one mean free path λ, which isn't calculated. Correlations that make electrons heavier are left out."], "structure": {"cell": {"a": 4.162, "c": 8.338}, "sites": [["Y", "1a", 0, 0, 0], ["Zr", "1b", 0, 0, 0.5], ["Ga", "1c", 0.5, 0.5, 0], ["Ga", "1d", 0.5, 0.5, 0.5], ["Ga", "4i", 0, 0.5, 0.2568]], "relaxed_in": "r²SCAN", "starting_structure": "a calculated one from the Alexandria database"}, "values": {"plasma_frequency_eV": 5.66, "rms_fermi_velocity_1e5_m_per_s": 8.71, "resistivity_times_mean_free_path_1e-16_ohm_m2": 14.8, "lowest_plasma_frequency_eV": 5.61, "highest_plasma_frequency_eV": 5.76, "resistivity_times_mean_free_path_along_best_axis_1e-16_ohm_m2": 14.6, "resistivity_times_mean_free_path_along_worst_axis_1e-16_ohm_m2": 14.8}, "ground_state": {"method": "r²SCAN", "program": "dft", "energy_above_hull_meV_per_atom": 41, "magnetic_order": "none"}, "notes_on_the_results": {"notes": ["The plasma frequency is 5.61 eV in the ab plane and 5.76 along c, with a root mean square of 5.66. On their own k-mesh, these sums have 0.29 states per eV and atom at the Fermi level.", "The resistivity times λ is 14.8 × 10⁻¹⁶ Ω m² in the ab plane and 14.6 along c, with a harmonic mean of 14.8."]}, "run_times": {"this_property": ["r²SCAN single point with band energies, 2 runs (8 atoms, 294 k-points): 14 s (bands at 60 k-points) and 15 s (bands at 147 k-points) on 4 vCPUs (AMD EPYC).", "r²SCAN single point with band energies, 7 runs (8 atoms, 294 k-points): from 8 s (bands at 320 k-points) to 36 s (bands at 2,208 k-points) on 16 vCPUs, summing to 99 s.", "BoltzTraP2, band interpolation and Boltzmann transport, 5 runs (8 atoms, 5 bands): from 9 s (60 irreducible k-points) to 46 s (2,208 irreducible k-points) on 4 vCPUs (AMD EPYC), summing to 95 s.", "Together these used 35 vCPU-minutes."]}}